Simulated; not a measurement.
{"step": "TiI4* + AlH2* → AlH2I* + TiI3*", "face": "Al₃Ti(110)", "about": "Part of a network of reactions for the thermal atomic layer deposition of Al3Ti on itself. The slab was cut from the crystal at rev-vdW-DF2's lattice (a = 3.833, c = 8.610 Å), and is 8.1 Å thick, with its lowest 57% of atoms held and Al outermost. In rev-vdW-DF2 it had the lowest surface energy of 23 endings of 9 low-index faces that aren't polar, each in its smallest cell, at chemical potentials midway between those of the film's equilibria with its two neighbouring solids. In rev-vdW-DF2's tests of this slab with Cl, CO and an adatom, a finer k-mesh than the energies' moved an energy of adsorption by up to 0.03 eV (1.9%), a wider cell (where the site was the same) by 0.007 eV (0.5%), and more held layers by 0.07 eV (4.5%), where the percentages are of those energies' mean size.", "method": "Plane-wave PAW DFT in our DFT code. rev-vdW-DF2 made the structures and vibrations, from starts that learned potentials proposed, and r²SCAN+rVV10, optB88-vdW and RPBE are single points on those structures. optB88-vdW is close kin to rev-vdW-DF2, so their agreement shows little, and RPBE has no dispersion, so it binds large fragments too weakly. A star marks what is adsorbed. Each fragment is alone in its cell on a clean face, where a film that grows is crowded and rough. Energies are electronic, with no zero-point energy unless they say so. The slab is Al66Ti18, with its lowest 48 atoms held, in a cell of 1.40 nm² by 25 Å, with a dipole correction. Its k-mesh is 2×2 shifted for structures and 3×3 shifted for energies, which are extrapolated from a Gaussian smearing of 0.2 eV. Each energy had a search for lower electronic states. rev-vdW-DF2's also tested for a magnet, and the other methods have spin only where it found one. Wavenumbers are with the slab held still, so by the reduced mass the stretch of a bond to one of its atoms is too low, by up to about half where that atom is much the lighter. Reactants and products are each at their lowest found, and apart, from runs that aren't among those timed here. For a metal complex that any cycle doses, a whole silane, H2, O2, O3 and N2O, that is only among the forms in which it lands from the gas. Atoms count as bonded within 1.22 times the sum of their covalent radii plus 0.1 Å, and hollows of different stacking aren't told apart.", "search": "The learned potential PET-MAD began 18 scans and 40 guesses with the bonds half made, and refined the lowest, which it also tried at 24 other places. Another learned potential climbed from 32 copies of the lowest tops. DFT tried 4 of the lowest paths, and a lower one may exist. Moves between sites and conformers are taken to be faster than the step. One calculator jumped between all these structures, which is the likely cause of any warning on its trajectory's energy.", "known_errors": ["Against 15 barriers of small molecules on Ru, Rh, Ir and NiAl, derived from measurements (three are those of functionals that match molecular beams, one of them RPBE), the mean absolute error was 0.41 eV (46% of the mean size) in rev-vdW-DF2, 0.50 (55%) in r²SCAN+rVV10, 0.35 (39%) in optB88-vdW and 0.16 (18%) in RPBE. On average rev-vdW-DF2 put the 7 from the gas 0.56 eV (77%) too low, the 5 splittings on the surface 0.29 eV (31%) too low and the 3 recombinations 0.28 eV (22%) too high. In rev-vdW-DF2, 29 differences between them of over 0.2 eV (0.87 on average) were 58% off, and 86% had the right sign. So rev-vdW-DF2 missed our pass mark (0.2 eV and 25%, with differences under 50% off and 85% right in sign). RPBE met it. Trends between faces are barely tested. No measured case had a halogen, a precursor or a large ligand, or was on Mo or a silicide.", "In all 26 whole reactions that were checked against tabulated enthalpies (of metal halides, carbonyls and RuO₄), all four methods put the way from the gaseous precursor to the film too far uphill, by a mean 1.6 to 1.9 eV a molecule (47% to 57% of the mean size). Their spread doesn't show this error, and how it's shared among the steps is unknown.", "A random 162 steps were searched again on PET-MAD alone, about three times as hard and from another seed. In rev-vdW-DF2 its top was over 0.1 eV lower (about 14% of a typical barrier) in 24, and that much higher in 11. Only 10 of the lower ones were converged saddles that lead to the products, and those were at most 0.5 eV lower.", "As a test of the program alone, VASP made r²SCAN+rVV10 single points on the same structures for 1099 steps of smaller fragments without spin. Its barriers differed from our DFT code's by a mean 0.004 eV (0.6% of their mean size), and by at most 0.03."], "outcome": "The top is a saddle that was converged on DFT's forces, with a negative curvature along its mode. DFT relaxations from its two sides gave the structures before and after it. Those could stop at 0.05 eV/Å, so either may be a shelf and no true minimum.", "top_above_the_reactants_eV": {"r²SCAN+rVV10": 0.25, "optB88-vdW": 0.28, "RPBE": 0.33}, "reaction_energy_eV": {"rev-vdW-DF2": -0.28, "r²SCAN+rVV10": -0.27, "optB88-vdW": -0.26, "RPBE": -0.4, "range": "0.14 eV, 46% of their mean size (0.02 eV without RPBE)", "signs": "agree"}, "rates": {"about": "By transition-state theory, at kT/h over the highest in free energy of the top and the two sides, with no tunnelling, diffusion or count of equivalent paths. Where two fragments meet, a constant is per site, and is to be multiplied by both coverages. The adsorbate's atoms vibrate harmonically on a rigid slab, with imaginary modes and those under 50 cm⁻¹ raised to that, which understates the entropy of what is loosely bound.", "°C": [200, 300, 400], "forward": {"rev-vdW-DF2_zero_point_change_to_the_top_eV": -0.02, "rev-vdW-DF2_prefactor_over_the_top_at_300_°C_per_s": "6.4e+12", "log10_rate_constant_per_s": {"rev-vdW-DF2": [10.5, 10.9, 11.2], "r²SCAN+rVV10": [10.4, 10.8, 11.1], "optB88-vdW": [10.0, 10.5, 10.9], "RPBE": [9.5, 10.1, 10.5], "range": [1.0, 0.8, 0.7], "range_without_RPBE": [0.5, 0.4, 0.3]}}, "backward": {"rev-vdW-DF2_zero_point_change_to_the_top_eV": -0.05, "rev-vdW-DF2_prefactor_over_the_top_at_300_°C_per_s": "5.0e+12", "log10_rate_constant_per_s": {"rev-vdW-DF2": [7.6, 8.6, 9.2], "r²SCAN+rVV10": [7.6, 8.5, 9.2], "optB88-vdW": [7.4, 8.4, 9.1], "RPBE": [5.3, 6.7, 7.6], "range": [2.3, 1.9, 1.6], "range_without_RPBE": [0.2, 0.2, 0.1]}}}, "in_rev-vdW-DF2": {"apart": {"TiI4*": "Ti to 4 Al and 1 Ti; I to 1 Al (×4)", "AlH2*": "Al to 3 Al and 1 Ti; H to 1 Al", "AlH2I*": "Al to 4 Al and 1 Ti; H to 1 Al (×2)", "TiI3*": "Ti to 4 Al and 1 Ti; I to 1 Al (×2); I to 2 Al"}, "along_the_path": {"before": {"eV_against_the_top_on_the_structures_mesh": -0.2, "parting_Ti1–I2_Å": 2.87, "forming_I2–Al6_Å": 3.66, "bonded": "Ti to 4 Al and 1 Ti; I to 1 Al (×4); Al to 3 Al and 1 Ti; H to 1 Ti"}, "top": {"eV_against_the_top_on_the_structures_mesh": 0.0, "parting_Ti1–I2_Å": 3.76, "forming_I2–Al6_Å": 2.9, "bonded": "Ti to 4 Al and 1 Ti; I to 2 Al (×2); I to 1 Al (×2); Al to 3 Al and 1 Ti; H to 1 Ti"}, "after": {"eV_against_the_top_on_the_structures_mesh": -0.37, "parting_Ti1–I2_Å": 5.75, "forming_I2–Al6_Å": 2.54, "bonded": "Ti to 4 Al and 1 Ti; I to 2 Al; I to 1 Al (×2); Al to 3 Al and 1 Ti; H to 1 Al; H to 1 Ti"}}, "at_the_top": {"bonds_to_the_slab_Å": {"Ti1–Ti(s)": [2.73], "Ti1–Al(s)": [2.84, 2.97, 2.99, 3.06], "I2–Al(s)": [2.96, 3.04], "I3–Al(s)": [2.77], "I4–Al(s)": [2.85, 3.16], "I5–Al(s)": [2.79], "Al6–Ti(s)": [2.63], "Al6–Al(s)": [2.68, 2.75, 2.95], "H8–Ti(s)": [1.85]}, "own_bonds_Å": {"Ti1–I3": 2.83, "Ti1–I4": 2.87, "Ti1–I5": 2.77, "I2–Al6": 2.9, "Al6–H7": 1.59, "Al6–H8": 1.81}, "bader_charge_e": -1.66, "bader_charges_e": {"Ti1": 1.04, "I2": -0.64, "I3": -0.64, "I4": -0.6, "I5": -0.61, "Al6": 1.21, "H7": -0.68, "H8": -0.74}, "work_function_eV": {"clean": 4.3, "with_it": 4.55}, "d_band_centre_of_the_bonded_atoms_when_clean_eV": 1.23, "moment_of_the_cell_μB": 0.94, "largest_move_of_a_slab_atom_Å": 0.25, "wavenumbers_cm-1": "32i 18 23 35 55 57 62 73 76 84 87 95 106 152 175 200 222 249 317 402 487 924 1320 1833", "structure_Å": "Ti1 0.00 0.00 1.50; I2 2.98 1.97 2.65; I3 -1.07 2.25 2.84; I4 -2.20 -1.48 2.60; I5 1.73 -1.72 2.82; Al6 3.93 4.35 1.28; H7 4.57 5.01 2.59; H8 2.26 4.22 0.60; Ti(s) 0.18 0.09 -1.23; Al(s) 1.54 2.17 -0.01; Al(s) -1.18 -2.11 0.01; Al(s) -1.20 2.32 0.08; Al(s) 1.57 -2.10 0.06; Al(s) 4.33 2.02 0.01; Al(s) -3.90 -2.04 -0.01; Ti(s) 2.89 4.39 -1.13; Al(s) 5.62 4.45 -1.13; Al(s) 4.30 6.74 -0.04"}}, "doubts": ["Some of these results are doubtful; see the notes after them."], "notes_on_the_results": {"doubts": ["TiI4* has a moment in r²SCAN+rVV10 that differs from rev-vdW-DF2's by over 2 μB, so that energy may include the slab's own magnetism.", "The top has a moment in r²SCAN+rVV10 that differs from rev-vdW-DF2's by over 2 μB, so that energy may include the slab's own magnetism."]}, "run_times": ["a search for a fragment's poses with the learned potential PET-MAD (89 atoms): 531 s on 16 vCPUs (AMD EPYC).", "a search for a step's saddles with the learned potential PET-MAD (92 atoms): 1,439 s on 16 vCPUs (AMD EPYC).", "rev-vdW-DF2 search for a saddle and its ends in our DFT code, with the learned potential PET-MAD choosing the steps, 2 runs (92 atoms): 816 to 1,679 s each on 16 vCPUs (Intel Xeon).", "rev-vdW-DF2 relaxation of a slab in our DFT code (84 atoms): 22 s on 16 vCPUs (AMD EPYC).", "rev-vdW-DF2 single point on a slab in our DFT code, with a search for lower electronic states, 3 runs (84 to 92 atoms): 16 to 392 s each on 16 vCPUs (AMD EPYC, Intel Xeon).", "r²SCAN+rVV10 single point on a slab in our DFT code, with a search for lower electronic states, 2 runs (84 to 92 atoms): 87 to 856 s each on 16 vCPUs (AMD EPYC).", "optB88-vdW single point on a slab in our DFT code, with a search for lower electronic states, 2 runs (84 to 92 atoms): 23 to 283 s each on 16 vCPUs (AMD EPYC).", "RPBE single point on a slab in our DFT code, with a search for lower electronic states, 2 runs (84 to 92 atoms): 21 to 113 s each on 16 vCPUs (AMD EPYC).", "searches for saddles and their ends with a learned potential, and not DFT (92 atoms): 41 s on one shared H100.", "rev-vdW-DF2 force constants of an adsorbate by finite differences in our DFT code, 2 runs (92 atoms): 582 to 1,138 s each on 16 vCPUs (AMD EPYC, Intel Xeon)."]}